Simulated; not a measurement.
{"formula": "MnGe5Cl12", "space_group": "C2/m", "property": "Bader charges", "method": {"name": "r²SCAN+U+rVV10 (U = 1.7 eV on Mn), with Bader's analysis of the density", "program": "our DFT code", "known_error": "In our tests on over 100 crystals, our DFT code's and VASP's mean charges of an element differed by 0.01 e in the median, and by about 0.3 e at most, in perchlorates, where our DFT code's match a calculation with all the electrons."}, "notes": ["Sites are numbered by element in the order of the structure's list, and are given only where an element's atoms differ by 0.05 e or more.", "A Bader charge is not an oxidation state: in a salt it's usually smaller, and in an alloy it also counts how the atoms share the space.", "Our own script averages the atoms' charges, and gives any maximum of the density on a bond between two like atoms of a non-metal or metalloid to those atoms.", "The remaining notes are on the crystal's structure and ground state.", "In our tests on five chlorides and bromides, the gap in r²SCAN with a U was up to 1.5 eV too narrow.", "r²SCAN+U+rVV10 can choose the wrong magnetic order, or give one to a crystal that really has none."], "caution": "The crystal's structure or ground state is in some doubt; see the notes after the results.", "values": {"mean_charges_e": {"Mn": 1.45, "Ge": 1.17, "Cl": -0.61}, "charges_of_unlike_sites_e": {"Cl1": -0.58, "Cl2": -0.63, "Cl3": -0.63, "Cl4": -0.59}, "mean_basin_volumes_Å3": {"Mn": 11.4, "Ge": 16.3, "Cl": 29.5}}, "structure": {"cell": {"a": 6.66, "b": 11.536, "c": 11.896, "beta": 100.75}, "sites": [["Mn", "2a", 0, 0, 0], ["Ge", "2d", 0, 0.5, 0.5], ["Ge", "4g", 0, 0.3333, 0], ["Ge", "4h", 0, 0.1668, 0.5], ["Cl", "4i", 0.124, 0, 0.3733], ["Cl", "4i", 0.2781, 0, 0.8785], ["Cl", "8j", 0.1998, 0.1595, 0.1215], ["Cl", "8j", 0.1243, 0.3336, 0.372]], "relaxed_in": "r²SCAN+U+rVV10 (U = 1.7 eV on Mn)", "starting_structure": "a calculated one from the Alexandria database"}, "ground_state": {"method": "r²SCAN+U+rVV10", "program": "our DFT code", "energy_above_hull_meV_per_atom": 78, "magnetic_order": "ferromagnetic", "kind_of_order_is_decided_in_this_method": false}, "notes_on_the_results": {"notes": ["The remaining notes are on the crystal's structure and ground state.", "The magnetic order is undecided, since the lowest states are too close to rank with confidence."]}, "run_times": {"this_property": ["Our DFT code, r²SCAN+U+rVV10 single point with Bader charges (18 atoms, 96 k-points, spin-polarised): 65 s on 16 vCPUs (Intel Xeon)."]}}